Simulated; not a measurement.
{"formula": "SmB3O6", "space_group": "C2/c", "property": "elastic stiffness", "method": {"name": "r²SCAN, from the stresses under strains of about 1% with the atoms relaxed, at 0 K", "program": "our DFT code", "known_error": "In our tests of r²SCAN on semiconductors and insulators without moments, the bulk modulus was typically 6% from the measured one (167 crystals), and the shear modulus 4%, mostly too high (57)."}, "notes": ["The constants are the independent ones, in Voigt's notation, with x along a and y in the plane of a and b.", "The first three moduli are a polycrystal's, as Hill's means of Reuss's and Voigt's bounds, and they give the sound speeds and the Debye temperature. The hydrostatic bulk modulus is a single crystal's, in the limit of zero pressure. The minimum conductivity is Cahill's estimate of what vibrations alone would carry in the same solid fully disordered, at high temperature, and isn't the crystal's.", "An elastically stable crystal can still have unstable vibrations.", "With 4f held in the core, any softening from those electrons' order or their response to a strain is left out. In our tests on 19 such crystals of trivalent lanthanides, eight of them elements, the bulk modulus was typically 4% from the measured one.", "The remaining notes are on the crystal's structure and ground state.", "A real form can lie above another if it is made at high pressure or temperature. DFT can also misrank two forms, as r²SCAN puts rutile above anatase, and hcp Co above bcc.", "Sm is calculated as trivalent, with its 4f electrons held in the core, so their moment and levels are left out. Its PAW file is pslibrary's, regenerated with an added f projector that was set by agreement with VASP.", "Sm's empty 4f level may really lie below the conduction band, and narrow the gap.", "The gap in r²SCAN is usually too narrow, unless a real 4f level lies inside it."], "caution": "Some of these results are doubtful; see the notes after them.", "structure": {"cell": {"a": 9.711, "b": 8.047, "c": 6.284, "beta": 126.3}, "sites": [["Sm", "4e", 0, 0.1995, 0.25], ["B", "4e", 0, 0.7796, 0.25], ["B", "8f", 0.2251, 0.4347, 0.0864], ["O", "8f", 0.1051, 0.1104, 0.7092], ["O", "8f", 0.1018, 0.3127, 0.9945], ["O", "8f", 0.2003, 0.4092, 0.503]], "relaxed_in": "r²SCAN", "starting_structure": "a measured one from the Crystallography Open Database"}, "values": {"bulk_modulus_GPa": 137, "shear_modulus_GPa": 54.9, "young_modulus_GPa": 145, "poisson_ratio": 0.32, "elastically_stable": true, "elastic_constants_GPa": {"C11": 205, "C12": 74.7, "C13": 115, "C22": 247, "C23": 127, "C33": 235, "C44": 99.7, "C55": 99.3, "C66": 49.4, "C15": 41.7, "C25": 30.9, "C35": 42.0, "C46": 58.0}, "density_g_per_cm3": 4.68, "hydrostatic_bulk_modulus_GPa": 128, "bulk_modulus_bounds_GPa": [128, 147], "shear_modulus_bounds_GPa": [35.4, 74.4], "universal_anisotropy_index": 5.7, "bulk_over_shear_modulus": 2.5, "young_moduli_along_x_y_z_GPa": [143, 177, 136], "linear_compressibilities_along_x_y_z_per_TPa": [3.66, 2.47, 1.67], "longitudinal_sound_speed_km_per_s": 6.71, "transverse_sound_speed_km_per_s": 3.42, "mean_sound_speed_km_per_s": 3.84, "debye_temperature_K": 532, "minimum_lattice_thermal_conductivity_W_per_m_K": 1.6}, "ground_state": {"method": "r²SCAN", "program": "our DFT code", "energy_above_hull_meV_per_atom": 17, "magnetic_order_without_4f_moments": "none"}, "notes_on_the_results": {"notes": ["The crystal is so anisotropic that its polycrystal's shear modulus, and what follows from that, is only a rough guide.", "The remaining notes are on the crystal's structure and ground state.", "The crystal lies 17 meV per atom above another structure of this formula, one from the Materials Project in space group Pnma."]}, "run_times": {"this_property": ["Our DFT code, r²SCAN relaxation in a fixed cell for the elastic constants, 9 runs (20 atoms, 100 k-points): from 9 s (2 steps) to 23 s (6 steps) on 16 vCPUs (AMD EPYC), summing to 2.5 min."]}}